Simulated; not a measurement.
{"formula": "CaB2O(OH)6·2H2O", "space_group": "P-1", "property": "surface energy and band edges", "of": {"face": "(0 0 1)", "termination": "H, with OH at 0.23 Å beneath it as cut"}, "method": {"name": "r²SCAN+rVV10 on a slab, with HSE06 for the band edges that are marked so", "program": "dft", "known_error": "In our tests on ten faces, ionisation energies were on average 0.4 eV off in HSE06 and 0.8 in r²SCAN, and up to 1.1 and 1.7 too low (MgO), and seven faces' affinities 0.3 and 0.4 eV off on average, and up to 0.9 and 1.2; the surface energy is untested."}, "notes": ["The band edges are the crystal's own, and leave out the face's states in the gap.", "Layers, chains or molecules can stay where the learned potential left them, with forces under the limit, so the outer atoms' moves are unsure.", "The cut breaks 4.2 Ca–O (2.44 Å) bonds per nm², besides 8.4 H···O (1.64 to 1.82 Å) hydrogen bonds, for the two new faces together.", "The slab is bare and stoichiometric. A learned potential (PET-OMat) chose its cut and starting positions, from which r²SCAN+rVV10 relaxed it, with its middle held. A reconstruction may have been missed.", "The remaining notes are on the crystal's structure and ground state.", "The gap in r²SCAN+rVV10 is typically 20 to 30% too narrow, by our tests."], "caution": "Some of these results are doubtful; see the notes after them.", "values": {"surface_energy_J_per_m2": 0.46, "ionisation_energy_eV": 6.39, "electron_affinity_eV": 0.5, "ionisation_energy_hse06_eV": 7.23, "electron_affinity_hse06_eV": -0.04, "gap_at_face_eV": 5.29, "filled_surface_states_above_valence_top_eV": 0.11, "empty_surface_states_below_conduction_bottom_eV": 0.49, "tensile_surface_stress_averaged_over_directions_N_per_m": 0.3, "outer_atoms_move_out_from_slab_middle_A": {"H": 0.11}}, "structure": {"cell": {"a": 6.451, "b": 7.709, "c": 8, "alpha": 68.81, "beta": 68.27, "gamma": 74.08}, "sites": [["Ca", "2i", 0.0952, 0.501, 0.2366], ["H", "2i", 0.0873, 0.1766, 0.6062], ["H", "2i", 0.1525, 0.7513, 0.4205], ["H", "2i", 0.2106, 0.1952, 0.0451], ["H", "2i", 0.1781, 0.8999, 0.0422], ["H", "2i", 0.2625, 0.9954, 0.2731], ["H", "2i", 0.3063, 0.934, 0.4763], ["H", "2i", 0.3805, 0.982, 0.6937], ["H", "2i", 0.4078, 0.2663, 0.7043], ["H", "2i", 0.3975, 0.4197, 0.4464], ["H", "2i", 0.5083, 0.3243, 0.9939], ["B", "2i", 0.1244, 0.8219, 0.8435], ["B", "2i", 0.3499, 0.4991, 0.7926], ["O", "2i", 0.0138, 0.7068, 0.4422], ["O", "2i", 0.1186, 0.0944, 0.1175], ["O", "2i", 0.1522, 0.6461, 0.8058], ["O", "2i", 0.2061, 0.784, 0.006], ["O", "2i", 0.2412, 0.9692, 0.6814], ["O", "2i", 0.3016, 0.3845, 0.6995], ["O", "2i", 0.3557, 0.3832, 0.9857], ["O", "2i", 0.3619, 0.9123, 0.3503], ["O", "2i", 0.4319, 0.4363, 0.3124]], "relaxed_in": "r²SCAN+rVV10", "starting_structure": "a measured one from the Crystallography Open Database", "slab": {"atoms": 132, "thickness_A": 21.3, "surface_cell": {"a": 6.45, "b": 7.71, "gamma": 74.1}}}, "ground_state": {"method": "r²SCAN+rVV10", "program": "dft", "energy_above_hull_meV_per_atom": 0, "magnetic_order": "none"}, "notes_on_the_results": {"notes": ["The lowest of the face's empty states lies only 0.99 eV under the vacuum level, and so may reach well outside the face.", "Another cut of this face gives 0.5 J/m²."]}, "run_times": {"this_property": ["The learned potential PET-OMat, first guess at the structure, which DFT may not use (44 atoms): 13 s on 4 vCPUs (Intel Xeon).", "The learned potential PET-OMat, screening and relaxations of candidate slabs, 4 runs: from 4.5 min (at most 128 atoms, 1 face) to 15 min (at most 200 atoms, 7 faces) on 16 vCPUs (Intel Xeon), summing to 32 min.", "r²SCAN+rVV10 relaxation in a fixed cell, 10 runs (cell with vacuum): from 24 s (88 atoms, 6 k-points, 6 steps) to 79 s (132 atoms, 9 k-points, 9 steps) on 16 vCPUs (Intel Xeon), summing to 8.2 min.", "r²SCAN+rVV10 single point, 18 runs: from 7 s (44 atoms, 45 k-points) to 71 s (132 atoms, 9 k-points, cell with vacuum) on 16 vCPUs, summing to 7.0 min.", "r²SCAN+rVV10 single point with band energies, 7 runs: from 5 s (44 atoms, 3×3×3 k-mesh, bands at 1 k-point) to 1.7 min (132 atoms, 12 k-points, bands at 20 k-points, cell with vacuum) on 16 vCPUs (Intel Xeon), summing to 7.3 min.", "HSE06 single point with band energies (44 atoms, 3×3×3 k-mesh, bands at 1 k-point): 22 s on 16 vCPUs (Intel Xeon).", "HSE06 single point, 5 runs (88 atoms, 4 k-points, cell with vacuum): 53 to 67 s each on 16 vCPUs (Intel Xeon), summing to 5.1 min.", "Together these used 16 vCPU-hours.", "These runs were for 5 cuts of its faces together."]}}